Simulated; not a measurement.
{"formula": "Zr4InGeC2", "space_group": "P-6m2", "property": "electric field gradients and quadrupole couplings", "method": {"name": "r²SCAN", "program": "dft", "known_error": "In our tests on 74 crystals, 83 quadrupole couplings of various elements lay typically 10% from the measured ones, and within 25% four times in five, though small ones can be far off."}, "notes": ["The gradients are for atoms at rest. Vzz is the tensor's principal value of largest size. A coupling is the size of eQVzz/h, for the isotope's tabulated quadrupole moment Q (Stone, IAEA, INDC(NDS)-0833, 2021). A site's number counts its element's sites in the structure's order.", "Spin–orbit coupling is left out, which can move the gradients at and beside In. In our tests it moved some heavy elements' by next to nothing, and Bi's in Bi₂Se₃ by over half.", "At Zr1, Zr2, Ge and C, a coarser mesh of k-points may change the gradient by up to a quarter, or by 0.04 × 10²¹ V/m² where it is small."], "structure": {"cell": {"a": 3.355, "c": 14.354}, "sites": [["Zr", "2g", 0, 0, 0.3494], ["Zr", "2h", "1/3", "2/3", 0.175], ["In", "1a", 0, 0, 0], ["Ge", "1d", "1/3", "2/3", 0.5], ["C", "2i", "2/3", "1/3", 0.2611]], "relaxed_in": "r²SCAN", "starting_structure": "a calculated one from the Open Quantum Materials Database"}, "values": {"sites": {"Zr1": {"Vzz_1e21_V_per_m2": 1.52, "asymmetry": 0.0, "isotope": "91Zr", "quadrupole_coupling_size_MHz": 6.45, "highest_NQR_line_MHz": 1.94}, "Zr2": {"Vzz_1e21_V_per_m2": 4.62, "asymmetry": 0.0, "isotope": "91Zr", "quadrupole_coupling_size_MHz": 19.6, "highest_NQR_line_MHz": 5.89}, "In": {"Vzz_1e21_V_per_m2": -26.0, "asymmetry": 0.0, "Vzz_axis": "along c", "isotope": "115In", "quadrupole_coupling_size_MHz": 485, "highest_NQR_line_MHz": 80.8}, "Ge": {"Vzz_1e21_V_per_m2": -22.5, "asymmetry": 0.0, "isotope": "73Ge", "quadrupole_coupling_size_MHz": 107, "highest_NQR_line_MHz": 17.8}, "C": {"Vzz_1e21_V_per_m2": 0.13, "asymmetry": 0.0}}}, "ground_state": {"method": "r²SCAN", "program": "dft", "energy_above_hull_meV_per_atom": 42, "magnetic_order": "none"}, "notes_on_the_results": {"notes": ["By Löwdin's projections, In's p orbital along the axis of Vzz holds 1.07 electrons, and the two across it 0.64 each on average. These counts move charge from anions to cations, so they compare only between sites with like neighbours, and to about 0.03 electron. In our tests such counts followed large changes of a gradient, but not always those of about 10%."]}, "run_times": {"this_property": ["r²SCAN single point with electric field gradients (8 atoms, 3,456 k-points): 13 s on 16 vCPUs (AMD EPYC).", "r²SCAN single point with electric field gradients (8 atoms, 1,805 k-points): 25 s on 4 vCPUs (AMD EPYC).", "r²SCAN single point (8 atoms, 900 k-points): 23 s on 4 vCPUs (AMD EPYC).", "Together these used 6.7 vCPU-minutes."]}}